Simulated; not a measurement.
{"material": "Mo₀.₂₅W₀.₇₅S₂ on MoTe₂", "family": "stacked monolayers of transition-metal dichalcogenides", "design": {"first": "MoTe2", "second": "Mo0.25W0.75S2"}, "what": "The band offsets of one monolayer on another. The barrier for an electron is the second sheet's conduction edge less the first's, and for a hole the first's valence edge less the second's. Where a sheet's two faces are of different elements, the one named last faces the other sheet. A polar sheet's free structure may be given either way up. No sheet's stability was tested. Structures are Cartesian, in Å.", "method": "Each free sheet is relaxed in r²SCAN+rVV10 within its structure type, after a rough relaxation in PBEsol. Its band edges against the vacuum are HSE06's, with r²SCAN's shift by spin–orbit coupling. A slightly strained common cell, relaxed in r²SCAN+rVV10, adds the dipole that joining makes. It stands for a twisted or incommensurate stack, on which the spacing and binding depend. The sheets' mixing of states and screening of each other are left out, as are excitons, and an alloy is one ordered cell. All is in VASP, without spin polarisation.", "check_against_measurements": {"summary": "Five measured barriers for electrons, all between dichalcogenides of Mo, W or Pt, were missed by 0.07 eV on average, and the difference between two that share a sheet by 0.13 eV, against 0.29 for predicting no change. Three are differences of excitons' energies that neglect their binding, so are probably too small (Baranowski 2017, Catanzaro 2023, Zhao 2024), one is converted from a valence offset (Li 2021, with Goryca 2019's gaps), and the only one from tunnelling spectra was missed by 0.26 eV (Zhang 2025). No polar sheet, no sheet of Zr, Hf or Pd, and no gap or binding energy was checked.", "properties": {"barrier for electrons": {"bar": "missed, with only five measured junctions and four independent changes, where it asks for six of each (their error in a change was 0.13 eV, against 0.29 for predicting none)", "least_change_taken_as_resolved": "0.3 eV"}}, "failed": {"barrier for holes": "an error in a change of 1.12 eV, against a bar of 0.35 and 1.07 for predicting no change, mostly through three doubtful measurements among nine"}}, "caution": "Some of these results are doubtful; see the notes after them.", "first": {"name": "MoTe2", "formula": "MoTe2", "structure_type": "trigonal prisms, like MoS₂", "edges_against_the_facing_vacuum_eV": {"r2SCAN": {"valence": -5.036, "conduction": -3.867}, "HSE06": {"valence": -5.216, "conduction": -3.713}, "HSE06_with_spin_orbit_shift": {"valence": -5.084, "conduction": -3.716}}, "edges_in_this_cell's_zone": ["K", "K"], "gap_eV": 1.367, "least_direct_gap_eV": 1.367, "vacuum_rise_from_far_to_facing_side_eV": 0.0, "before_relaxing": {"symbols": ["Te", "Mo", "Te"], "cell": [[3.5894, 0.0, 0.0], [-1.7947, 3.108512, 0.0], [0.0, 0.0, 17.58497]], "positions": [[0.0, 2.072341, 7.0], [0.0, 0.0, 8.792485], [0.0, 2.072341, 10.58497]]}, "relaxed": {"symbols": ["Te", "Mo", "Te"], "cell": [[3.542262, 0.0, 0.0], [-1.771131, 3.067689, 0.0], [0.0, 0.0, 17.591053]], "positions": [[-0.0, 2.045126, 7.0], [-0.0, 0.0, 8.795526], [-0.0, 2.045126, 10.591053]]}}, "second": {"name": "Mo0.25W0.75S2", "formula": "MoW3S8", "structure_type": "trigonal prisms, with the metals ordered in a 2×2 cell", "edges_against_the_facing_vacuum_eV": {"r2SCAN": {"valence": -5.96, "conduction": -4.065}, "HSE06": {"valence": -6.17, "conduction": -3.912}, "HSE06_with_spin_orbit_shift": {"valence": -5.996, "conduction": -3.948}}, "edges_in_this_cell's_zone": ["K", "K"], "gap_eV": 2.048, "least_direct_gap_eV": 2.048, "vacuum_rise_from_far_to_facing_side_eV": -0.0, "before_relaxing": {"symbols": ["S", "Mo", "S", "S", "W", "S", "S", "W", "S", "S", "W", "S"], "cell": [[6.3142, 0.0, 0.0], [-3.1571, 5.468258, 0.0], [0.0, 0.0, 17.153204]], "positions": [[-0.0, 1.822753, 7.0], [0.0, 0.0, 8.576602], [-0.0, 1.822753, 10.153204], [-1.57855, 4.556881, 7.0], [-1.57855, 2.734129, 8.576602], [-1.57855, 4.556881, 10.153204], [3.1571, 1.822753, 7.0], [3.1571, 0.0, 8.576602], [3.1571, 1.822753, 10.153204], [1.57855, 4.556881, 7.0], [1.57855, 2.734129, 8.576602], [1.57855, 4.556881, 10.153204]]}, "relaxed": {"symbols": ["S", "Mo", "S", "S", "W", "S", "S", "W", "S", "S", "W", "S"], "cell": [[6.348721, 0.0, 0.0], [-3.17436, 5.498154, 0.0], [0.0, 0.0, 17.122658]], "positions": [[-0.0, 1.835131, 7.0], [-0.0, 0.0, 8.561329], [-0.0, 1.835131, 10.122658], [-1.58509, 4.580588, 7.0], [-1.58176, 2.752206, 8.561329], [-1.58509, 4.580588, 10.122658], [3.17436, 1.832718, 7.002283], [-0.0, 5.491895, 8.561329], [3.17436, 1.832718, 10.120376], [1.58509, 4.580588, 7.0], [1.58176, 2.752206, 8.561329], [1.58509, 4.580588, 10.122658]]}}, "alignment": "type II, with electrons in Mo₀.₂₅W₀.₇₅S₂ and holes in MoTe₂, 1.21 eV apart", "barriers_from_first_into_second_eV": {"electron": -0.155, "hole": 0.835}, "stack": {"principal_strains": [[-0.0029, -0.0029], [0.0029, 0.0029]], "spacing_A": 3.661, "rigid_binding_meV_per_A2": 17.46, "rise_of_second_sheet_by_the_dipole_eV": 0.077, "before_relaxing": {"symbols": ["Te", "Mo", "Te", "Te", "Mo", "Te", "Te", "Mo", "Te", "Te", "Mo", "Te", "Te", "Mo", "Te", "Te", "Mo", "Te", "Te", "Mo", "Te", "Te", "Mo", "Te", "Te", "Mo", "Te", "Te", "Mo", "Te", "Te", "Mo", "Te", "Te", "Mo", "Te", "Te", "Mo", "Te", "S", "Mo", "S", "S", "W", "S", "S", "W", "S", "S", "W", "S", "S", "Mo", "S", "S", "W", "S", "S", "W", "S", "S", "W", "S", "S", "Mo", "S", "S", "W", "S", "S", "W", "S", "S", "W", "S", "S", "Mo", "S", "S", "W", "S", "S", "W", "S", "S", "W", "S"], "cell": [[12.734679, 0.0, 0.0], [-6.36734, 11.028556, 0.0], [0.0, 0.0, 24.205711]], "positions": [[-1.469387, 8.766288, 7.0], [-2.938773, 10.180205, 8.795526], [-1.469387, 8.766288, 10.591053], [1.959181, 7.917938, 7.0], [0.489795, 9.331855, 8.795526], [1.959181, 7.917938, 10.591053], [5.387748, 7.069587, 7.0], [3.918362, 8.483505, 8.795526], [5.387748, 7.069587, 10.591053], [8.816316, 6.221237, 7.0], [7.34693, 7.635154, 8.795526], [8.816316, 6.221237, 10.591053], [-0.489796, 5.372886, 7.0], [-1.959182, 6.786804, 8.795526], [-0.489796, 5.372886, 10.591053], [2.938772, 4.524536, 7.0], [1.469386, 5.938453, 8.795526], [2.938772, 4.524536, 10.591053], [6.367339, 3.676185, 7.0], [4.897953, 5.090103, 8.795526], [6.367339, 3.676185, 10.591053], [9.795907, 2.827835, 7.0], [8.326521, 4.241752, 8.795526], [9.795907, 2.827835, 10.591053], [0.489795, 1.979484, 7.0], [-0.979591, 3.393402, 8.795526], [0.489795, 1.979484, 10.591053], [3.918363, 1.131134, 7.0], [2.448977, 2.545051, 8.795526], [3.918363, 1.131134, 10.591053], [7.34693, 0.282783, 7.0], [5.877544, 1.696701, 8.795526], [7.34693, 0.282783, 10.591053], [4.408157, 10.462989, 7.0], [9.306112, 0.84835, 8.795526], [4.408157, 10.462989, 10.591053], [-4.897954, 9.614638, 7.0], [0.0, 0.0, 8.795526], [-4.897954, 9.614638, 10.591053], [-1.279739, 4.764022, 17.205711], [-2.87367, 5.684278, 15.644382], [-1.279739, 4.764022, 14.083053], [1.899738, 4.764022, 17.205711], [0.309999, 5.678001, 15.644382], [1.899738, 4.764022, 14.083053], [9.86101, 2.008093, 17.203428], [1.896399, 2.930278, 15.644382], [9.86101, 2.008093, 14.085335], [0.31, 2.010514, 17.205711], [-1.276399, 2.930278, 15.644382], [0.31, 2.010514, 14.083053], [5.0876, 4.764022, 17.205711], [3.493669, 5.684278, 15.644382], [5.0876, 4.764022, 14.083053], [8.267078, 4.764022, 17.205711], [6.677339, 5.678001, 15.644382], [8.267078, 4.764022, 14.083053], [3.49367, 2.008093, 17.203428], [8.263738, 2.930278, 15.644382], [3.49367, 2.008093, 14.085335], [6.677339, 2.010514, 17.205711], [5.09094, 2.930278, 15.644382], [6.677339, 2.010514, 14.083053], [-4.463409, 10.2783, 17.205711], [0.31, 0.17, 15.644382], [-4.463409, 10.2783, 14.083053], [-1.283932, 10.2783, 17.205711], [-2.873671, 11.192279, 15.644382], [-1.283932, 10.2783, 14.083053], [6.677339, 7.522371, 17.203428], [-1.287272, 8.444556, 15.644382], [6.677339, 7.522371, 14.085335], [-2.87367, 7.524792, 17.205711], [-4.460069, 8.444556, 15.644382], [-2.87367, 7.524792, 14.083053], [1.90393, 10.2783, 17.205711], [6.67734, 0.17, 15.644382], [1.90393, 10.2783, 14.083053], [5.083408, 10.2783, 17.205711], [3.493669, 11.192279, 15.644382], [5.083408, 10.2783, 14.083053], [0.31, 7.522371, 17.203428], [5.080068, 8.444556, 15.644382], [0.31, 7.522371, 14.085335], [3.493669, 7.524792, 17.205711], [1.90727, 8.444556, 15.644382], [3.493669, 7.524792, 14.083053]]}, "relaxed": {"symbols": ["Te", "Mo", "Te", "Te", "Mo", "Te", "Te", "Mo", "Te", "Te", "Mo", "Te", "Te", "Mo", "Te", "Te", "Mo", "Te", "Te", "Mo", "Te", "Te", "Mo", "Te", "Te", "Mo", "Te", "Te", "Mo", "Te", "Te", "Mo", "Te", "Te", "Mo", "Te", "Te", "Mo", "Te", "S", "Mo", "S", "S", "W", "S", "S", "W", "S", "S", "W", "S", "S", "Mo", "S", "S", "W", "S", "S", "W", "S", "S", "W", "S", "S", "Mo", "S", "S", "W", "S", "S", "W", "S", "S", "W", "S", "S", "Mo", "S", "S", "W", "S", "S", "W", "S", "S", "W", "S"], "cell": [[12.734679, 0.0, 0.0], [-6.36734, 11.028556, 0.0], [0.0, 0.0, 24.377844]], "positions": [[-1.469336, 8.766511, 7.000421], [-2.938499, 10.17963, 8.799125], [-1.469289, 8.76489, 10.601234], [1.959216, 7.9179, 7.000403], [0.489723, 9.331895, 8.799892], [1.959131, 7.918779, 10.601028], [5.387742, 7.069597, 7.000131], [3.917851, 8.482997, 8.798991], [5.38643, 7.068385, 10.60065], [8.816457, 6.221438, 7.000381], [7.346458, 7.634482, 8.798547], [8.815783, 6.221423, 10.600583], [-0.489903, 5.372948, 7.000269], [-1.959173, 6.787227, 8.799391], [-0.486845, 5.375107, 10.598426], [2.938629, 4.524618, 7.000323], [1.470007, 5.938774, 8.799193], [2.942522, 4.524237, 10.598564], [6.367377, 3.676233, 7.000469], [4.89848, 5.090104, 8.798547], [6.367838, 3.676958, 10.601036], [9.795892, 2.827943, 7.0], [8.326252, 4.242496, 8.798523], [9.794897, 2.831891, 10.597149], [0.489599, 1.979681, 7.000042], [-0.979674, 3.394399, 8.798389], [0.491137, 1.979483, 10.592955], [3.918403, 1.131276, 7.000062], [2.450042, 2.545007, 8.798332], [3.919951, 1.128419, 10.59834], [7.346958, 0.282727, 7.000452], [5.877769, 1.696889, 8.79899], [7.345188, 0.284211, 10.600299], [4.408117, 10.46287, 7.000167], [9.305262, 0.84902, 8.798761], [4.404516, 10.463802, 10.596148], [-4.897788, 9.614899, 7.00018], [-0.000452, -0.000469, 8.798054], [-4.899847, 9.611056, 10.596736], [-1.279613, 4.763703, 17.377047], [-2.874593, 5.68405, 15.817664], [-1.282549, 4.761985, 14.26118], [1.898607, 4.763608, 17.377198], [0.308764, 5.677877, 15.818066], [1.895749, 4.764924, 14.259459], [9.861343, 2.00811, 17.374628], [1.895682, 2.93155, 15.820516], [9.861098, 2.004182, 14.264988], [0.310007, 2.010676, 17.377844], [-1.276946, 2.930202, 15.819931], [0.309507, 2.010542, 14.267103], [5.087894, 4.763774, 17.376162], [3.493171, 5.684399, 15.817359], [5.086638, 4.764789, 14.256209], [8.265874, 4.763467, 17.376632], [6.677476, 5.677572, 15.816251], [8.266698, 4.762069, 14.255735], [3.494119, 2.008425, 17.374399], [8.26324, 2.929954, 15.817952], [3.491779, 2.011062, 14.263549], [6.677466, 2.010678, 17.376191], [5.091376, 2.931176, 15.816734], [6.677635, 2.009491, 14.256461], [-4.462987, 10.278084, 17.377315], [0.310527, 0.16991, 15.821375], [-4.460971, 10.281173, 14.263179], [-1.284966, 10.277907, 17.376749], [3.494531, 0.164509, 15.818532], [-1.283218, 10.279719, 14.256031], [6.677851, 7.522417, 17.37385], [-1.287396, 8.445229, 15.817572], [6.679707, 7.523502, 14.26029], [-2.873708, 7.52492, 17.376248], [-4.458976, 8.445247, 15.817604], [-2.872218, 7.525768, 14.25662], [1.904241, 10.277923, 17.376465], [6.677543, 0.169762, 15.817387], [1.90545, 10.27579, 14.258136], [5.082454, 10.277677, 17.377727], [9.861411, 0.162104, 15.818985], [5.086533, 10.277241, 14.262748], [0.31028, 7.522434, 17.373602], [5.080665, 8.444158, 15.818465], [0.308464, 7.522227, 14.259053], [3.493907, 7.524793, 17.376267], [1.907651, 8.444214, 15.816907], [3.494849, 7.524663, 14.256935]]}}, "notes_on_the_results": {"warnings": ["One barrier is too near zero for this method to settle the type of alignment."]}, "run_times": ["r²SCAN+rVV10 relaxation of a free sheet in VASP, on 9×9 k-points (3 atoms): 271 s on 16 vCPUs (Intel Xeon).", "r²SCAN and HSE06 bands of a free sheet in VASP, on 18×18 k-points (3 atoms): 262 s on 16 vCPUs (Intel Xeon).", "r²SCAN bands of a free sheet with spin–orbit coupling in VASP, on 36×36 k-points (3 atoms): 440 s on 16 vCPUs (Intel Xeon).", "r²SCAN+rVV10 relaxation of a free sheet in VASP, on 5×5 k-points (12 atoms): 1,694 s on 16 vCPUs (AMD EPYC).", "r²SCAN and HSE06 bands of a free sheet in VASP, on 6×6 k-points (12 atoms): 238 s on 60 vCPUs (Intel Xeon).", "r²SCAN bands of a free sheet with spin–orbit coupling in VASP, on 6×6 k-points (12 atoms): 165 s on 60 vCPUs (Intel Xeon).", "r²SCAN+rVV10 search for the stack's spacing in VASP, on 2×2 k-points (87 atoms): 1,611 s on 60 vCPUs (Intel Xeon).", "r²SCAN+rVV10 relaxation of the stack in VASP, on 2×2 k-points (87 atoms): 989 s on 60 vCPUs (Intel Xeon).", "r²SCAN+rVV10 energy and dipole of the stack in VASP, on 2×2 k-points (87 atoms): 706 s on 60 vCPUs (Intel Xeon).", "r²SCAN+rVV10 energy and dipole of the stack's lower sheet in VASP, on 2×2 k-points (39 atoms): 675 s on 60 vCPUs (AMD EPYC).", "r²SCAN+rVV10 energy and dipole of the stack's upper sheet in VASP, on 2×2 k-points (48 atoms): 710 s on 60 vCPUs (AMD EPYC)."]}